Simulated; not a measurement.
{"material": "amorphous SiO₂/largely crystalline HfO₂ with an oxide layer of 75% Dy and 25% Ba", "family": "dipole layers between amorphous silica and largely crystalline hafnia", "design": {"dopant": "Dy", "codopant": "Ba", "share": 25}, "added_cations_1e14_per_cm2": {"Ba": 1.81, "Dy": 5.44}, "method": "Learned potentials made this structure. NEP89 quenched the two films, and PET-MAD relaxed them, and then, with every mass set to 25 u, melted the middle of the stack at 5000 K, held it at 3200 K for 4.5 ps, cooled it to 1400 K in 9 ps and then to 100 K, and relaxed it. r²SCAN in our DFT code at 500 eV (PAW, Γ point, dipole correction) then relaxed it for up to 12 steps, towards 0.12 eV/Å. Atoms tagged 0 stayed where the potentials put them, and those tagged 2 moved as one body. The undoped stacks' and crystalline oxides' values were calculated beforehand in our DFT code, with the same PAW files. A threshold shift is the vacuum step of a blank, which is the same stack with a layer of HfO₂, less this stack's. The learned potential is poor for open 4f shells, so it melted Y in place of Dy, and only the DFT relaxation tells the two apart. There Dy is trivalent, with its 4f electrons held in the core, so their levels are left out of the gap.", "check_against_measurements": "This method missed its check: for six elements, differences between mean shifts were 0.32 V off, where 0.25 was allowed and predicting no change gives 0.44. That supports a large change's direction, and not its size. The other quantities are unchecked. No measured shift was compared for Ba. Measured with Dy alone, in other stacks: about −0.25 V from a 1 nm cap, of which an unknown share reached the interface (Van Elshocht et al., Journal of Vacuum Science and Technology B 27, 209, 2009).", "limits": "There is no silicon channel, gate metal or fixed charge, and the layer was put at the interface by hand. The potentials have no explicit long-range electrostatics. PET-MAD's energies favour large dipoles more than r²SCAN's do, so it probably exaggerates differences between layers. The slab's free faces can set its gap. The melt's height is fixed by an assumed volume for each oxide, which the added thickness mostly repeats.", "note": "This is one small glass. Its step scatters from glass to glass by 0.6 to 1.2 V, depending on the layer, so only the mean of many is a prediction. A state's shares are as our DFT code divides it among the atoms, and another division would give other shares.", "caution": "Some of these results are doubtful; see the notes after them.", "zero_of_the_shifts": "The blank only adds HfO₂ to HfO₂, which should shift nothing, yet its vacuum step lies 0.26 ± 0.05 V from that of the stack with no layer, for an unknown cause. So the zero of these shifts is unsure by about that much, and those from the blank were mostly more negative than the measured ones.", "threshold_shift_of_all_cells_V": {"mean": -0.667, "standard_error": 0.075, "cells": 128, "mean_from_the_stack_with_no_layer": -0.402}, "r2SCAN": {"vacuum_step_hafnia_less_silica_eV": -0.929, "slab_gap_eV": 4.586, "highest_filled_state_shares": {"O": 0.96, "Si": 0.0, "Hf": 0.04, "Dy": 0.0, "Ba": 0.0}, "lowest_empty_state_shares": {"O": 0.47, "Si": 0.01, "Hf": 0.47, "Dy": 0.03, "Ba": 0.01}, "threshold_shift_V": 0.045, "largest_force_left_eV_per_angstrom": 0.067, "dopants": {"Ba": {"effective_coordination_number": 6.17, "oxygen_bond_angstrom": 2.84, "share_of_its_oxygens_on_Si": 0.67, "share_of_its_oxygens_on_Hf": 0.33}, "Dy": {"effective_coordination_number": 4.95, "oxygen_bond_angstrom": 2.222, "share_of_its_oxygens_on_Si": 0.62, "share_of_its_oxygens_on_Hf": 0.42}}, "Si_O_Si_bridges": 41, "oxygens_on_one_Si": 14, "O_O_bonds": 0}, "structure_from_the_learned_potentials": {"cell_angstrom": [10.5, 10.5, 29.0], "elements": "O Si O O O O Si O O O Si O O Si O O Si Si Si O O Si O O O Si Si O Si O O O Si O O Si Si O O Si O Si O Si O O O O Si Si O O Si O O Si O O Si O O O O O O O Si O O O Si O O O Hf O O O O O Hf O O Hf O O Hf O O O Hf O O O Hf O O O Hf O Hf O O O O O O O O O O O Hf O O Hf Hf Hf O O Hf O O Hf Hf Hf Hf Hf Hf Hf O O O Hf Hf Hf O O O O O O Hf O O Dy O O Dy O Dy O O O O Ba O O Dy Dy Dy O Ba", "tags": "0100100010110011011101001011001101001001100010000001001000010111011011111122122211121122122121122121112221121222221121222221212221111111211112121111111111111111111", "positions_angstrom": [[7.891, 5.193, 6.216], [9.273, 2.116, 10.512], [6.822, 0.282, 7.945], [1.609, 0.13, 7.896], [2.234, 1.396, 9.963], [0.536, 1.276, 5.774], [8.693, 3.921, 6.88], [8.406, 7.182, 7.917], [3.549, 8.411, 12.243], [0.491, 7.145, 7.809], [8.901, 4.824, 9.929], [7.884, 1.865, 9.729], [2.058, 3.404, 5.266], [9.74, 7.282, 8.856], [9.826, 6.123, 9.96], [6.335, 6.673, 12.245], [4.563, 2.6, 8.154], [2.392, 8.262, 11.153], [3.323, 4.971, 14.825], [7.428, 5.151, 10.397], [5.439, 8.671, 7.649], [0.062, 8.83, 11.211], [3.94, 5.146, 5.127], [1.858, 6.798, 5.536], [4.222, 6.319, 14.819], [4.308, 0.776, 5.826], [6.036, 5.677, 10.99], [0.988, 7.534, 11.794], [6.03, 9.64, 8.799], [7.02, 7.79, 5.743], [7.552, 2.991, 13.701], [10.172, 2.814, 14.259], [7.302, 1.797, 8.212], [9.835, 8.612, 9.779], [4.41, 7.724, 5.381], [0.564, 7.515, 6.213], [8.638, 9.582, 13.69], [9.622, 7.086, 5.585], [4.414, 2.258, 5.077], [3.784, 1.036, 10.39], [6.819, 8.936, 9.97], [1.221, 1.483, 8.698], [6.127, 2.892, 8.252], [3.434, 6.524, 5.863], [5.366, 4.428, 11.764], [3.928, 3.719, 7.2], [5.436, 10.142, 5.468], [4.317, 1.161, 7.417], [8.194, 6.815, 6.336], [3.628, 3.622, 5.611], [8.135, 2.38, 6.928], [5.16, 6.381, 9.791], [0.884, 2.815, 6.195], [3.536, 6.479, 7.473], [10.291, 1.483, 9.419], [1.424, 10.497, 6.274], [8.848, 4.271, 8.44], [2.868, 0.084, 5.538], [5.616, 8.594, 6.032], [9.628, 3.68, 10.786], [0.703, 9.109, 5.955], [9.379, 8.599, 14.756], [3.934, 1.37, 11.937], [4.713, 10.316, 9.785], [10.112, 3.799, 6.106], [4.277, 2.499, 9.731], [3.604, 6.28, 9.155], [1.507, 2.741, 7.711], [3.006, 4.991, 9.908], [9.557, 9.379, 12.321], [8.923, 2.111, 13.551], [2.873, 7.639, 9.748], [6.64, 8.684, 19.956], [6.555, 6.175, 20.302], [10.075, 0.649, 22.394], [8.327, 10.033, 22.107], [10.095, 0.916, 20.235], [6.575, 9.711, 23.918], [8.326, 7.309, 21.915], [8.322, 2.059, 21.907], [10.0, 4.914, 18.551], [1.475, 9.639, 10.938], [8.436, 3.632, 18.023], [4.824, 8.563, 23.496], [10.034, 3.381, 19.965], [8.33, 0.804, 18.29], [1.323, 8.565, 23.499], [1.323, 4.786, 22.109], [6.578, 0.942, 20.225], [4.824, 10.034, 22.104], [8.324, 3.31, 23.493], [7.065, 9.36, 13.376], [8.325, 4.784, 22.107], [1.328, 6.13, 18.374], [8.275, 7.478, 19.854], [3.075, 2.018, 23.863], [3.079, 7.269, 23.872], [6.546, 9.461, 16.439], [6.574, 5.898, 22.398], [3.026, 0.899, 20.241], [10.082, 10.08, 18.715], [1.311, 0.799, 18.231], [4.822, 4.786, 22.108], [6.571, 7.27, 23.866], [6.573, 2.018, 23.861], [3.146, 6.076, 20.209], [3.202, 3.309, 19.467], [4.82, 7.31, 21.912], [1.103, 8.813, 18.128], [4.822, 2.06, 21.907], [10.07, 2.017, 23.866], [1.324, 10.035, 22.106], [3.074, 0.649, 22.392], [1.321, 7.312, 21.917], [8.54, 8.757, 18.134], [8.24, 2.313, 19.636], [8.326, 8.562, 23.498], [2.928, 4.932, 18.36], [3.073, 9.711, 23.919], [1.32, 2.062, 21.909], [4.823, 3.31, 23.493], [10.076, 9.709, 23.922], [10.071, 7.267, 23.875], [1.297, 7.556, 19.808], [10.074, 5.9, 22.401], [1.31, 2.223, 19.667], [1.322, 3.312, 23.495], [6.576, 0.647, 22.391], [3.073, 5.9, 22.4], [6.613, 9.978, 18.39], [10.027, 6.143, 20.23], [4.823, 0.71, 18.172], [6.232, 3.333, 19.203], [6.668, 4.712, 17.683], [4.882, 7.301, 19.813], [4.789, 1.971, 19.78], [6.573, 4.458, 23.921], [4.894, 8.616, 18.26], [10.062, 8.691, 20.173], [8.216, 6.152, 18.295], [6.116, 3.728, 16.117], [10.073, 4.458, 23.923], [3.003, 9.838, 18.184], [3.072, 4.458, 23.923], [3.238, 9.151, 16.311], [5.086, 7.806, 16.263], [8.676, 0.63, 14.275], [4.814, 5.9, 18.094], [0.691, 3.992, 15.678], [2.97, 4.468, 16.349], [6.204, 4.799, 14.103], [1.842, 5.228, 14.211], [3.032, 8.607, 19.83], [1.088, 3.618, 17.988], [6.822, 6.288, 15.907], [6.019, 1.268, 15.146], [4.109, 3.841, 13.96], [10.01, 5.576, 16.439], [3.454, 3.627, 11.619], [8.624, 7.342, 16.373], [5.75, 8.707, 11.799], [9.229, 1.568, 12.013], [1.655, 7.932, 14.481]]}, "structure_after_r2SCAN": {"cell_angstrom": [10.5, 10.5, 29.0], "elements": "O Si O O O O Si O O O Si O O Si O O Si Si Si O O Si O O O Si Si O Si O O O Si O O Si Si O O Si O Si O Si O O O O Si Si O O Si O O Si O O Si O O O O O O O Si O O O Si O O O Hf O O O O O Hf O O Hf O O Hf O O O Hf O O O Hf O O O Hf O Hf O O O O O O O O O O O Hf O O Hf Hf Hf O O Hf O O Hf Hf Hf Hf Hf Hf Hf O O O Hf Hf Hf O O O O O O Hf O O Dy O O Dy O Dy O O O O Ba O O Dy Dy Dy O Ba", "tags": "0100100010110011011101001011001101001001100010000001001000010111011011111122122211121122122121122121112221121222221121222221212221111111211112121111111111111111111", "positions_angstrom": [[7.891, 5.193, 6.216], [9.243, 2.09, 10.478], [6.822, 0.282, 7.945], [1.609, 0.13, 7.896], [2.22, 1.419, 9.987], [0.536, 1.276, 5.774], [8.693, 3.921, 6.88], [8.406, 7.182, 7.917], [3.47, 8.383, 12.219], [0.491, 7.145, 7.809], [8.873, 4.808, 9.932], [7.853, 1.873, 9.715], [2.058, 3.404, 5.266], [9.74, 7.282, 8.856], [9.775, 6.128, 9.975], [6.212, 6.423, 12.226], [4.563, 2.6, 8.154], [2.317, 8.262, 11.139], [3.004, 4.747, 14.42], [7.367, 5.087, 10.325], [5.439, 8.671, 7.649], [0.004, 8.848, 11.154], [3.94, 5.146, 5.127], [1.858, 6.798, 5.536], [3.823, 6.124, 14.393], [4.308, 0.776, 5.826], [5.942, 5.505, 10.91], [0.901, 7.529, 11.711], [6.03, 9.64, 8.799], [7.02, 7.79, 5.743], [7.33, 2.825, 13.427], [9.948, 2.47, 14.122], [7.302, 1.797, 8.212], [9.817, 8.647, 9.707], [4.41, 7.724, 5.381], [0.564, 7.515, 6.213], [8.404, 9.437, 13.514], [9.622, 7.086, 5.585], [4.414, 2.258, 5.077], [3.786, 0.974, 10.378], [6.834, 8.905, 9.928], [1.221, 1.483, 8.698], [6.127, 2.892, 8.252], [3.434, 6.524, 5.863], [5.201, 4.239, 11.542], [3.928, 3.719, 7.2], [5.436, 10.142, 5.468], [4.317, 1.161, 7.417], [8.194, 6.815, 6.336], [3.628, 3.622, 5.611], [8.135, 2.38, 6.928], [5.088, 6.381, 9.803], [0.884, 2.815, 6.195], [3.536, 6.479, 7.473], [10.277, 1.5, 9.381], [1.424, 10.497, 6.274], [8.848, 4.271, 8.44], [2.868, 0.084, 5.538], [5.616, 8.594, 6.032], [9.58, 3.653, 10.805], [0.703, 9.109, 5.955], [9.125, 8.462, 14.581], [3.93, 1.26, 11.927], [4.68, 10.256, 9.739], [10.112, 3.799, 6.106], [4.277, 2.433, 9.718], [3.536, 6.286, 9.129], [1.507, 2.741, 7.711], [2.911, 4.979, 9.812], [9.451, 9.323, 12.238], [8.66, 1.904, 13.397], [2.823, 7.646, 9.732], [6.224, 8.423, 19.465], [6.142, 5.897, 19.769], [9.652, 0.366, 21.872], [7.904, 9.75, 21.585], [9.677, 0.64, 19.708], [6.152, 9.428, 23.397], [7.903, 7.027, 21.393], [7.899, 1.777, 21.386], [9.584, 4.646, 18.093], [1.423, 9.656, 10.919], [8.022, 3.392, 17.58], [4.401, 8.281, 22.974], [9.628, 3.111, 19.486], [7.915, 0.558, 17.781], [0.9, 8.283, 22.978], [0.9, 4.504, 21.588], [6.154, 0.653, 19.705], [4.401, 9.751, 21.582], [7.9, 3.028, 22.972], [6.876, 9.128, 13.117], [7.902, 4.502, 21.586], [0.933, 5.887, 17.847], [7.861, 7.241, 19.358], [2.652, 1.736, 23.341], [2.656, 6.987, 23.35], [6.121, 9.241, 15.938], [6.151, 5.616, 21.876], [2.615, 0.594, 19.702], [9.662, 9.825, 18.171], [0.895, 0.554, 17.714], [4.399, 4.503, 21.586], [6.148, 6.988, 23.345], [6.15, 1.736, 23.339], [2.711, 5.819, 19.722], [2.791, 3.035, 19.013], [4.397, 7.028, 21.39], [0.695, 8.556, 17.593], [4.399, 1.777, 21.386], [9.647, 1.734, 23.344], [0.9, 9.752, 21.585], [2.65, 0.366, 21.87], [0.898, 7.03, 21.395], [8.089, 8.509, 17.646], [7.825, 2.038, 19.142], [7.902, 8.28, 22.976], [2.534, 4.689, 17.946], [2.65, 9.429, 23.398], [0.897, 1.779, 21.388], [4.4, 3.028, 22.971], [9.653, 9.427, 23.401], [9.648, 6.985, 23.354], [0.873, 7.304, 19.287], [9.65, 5.618, 21.879], [0.895, 1.952, 19.166], [0.899, 3.03, 22.974], [6.153, 0.365, 21.87], [2.65, 5.618, 21.878], [6.197, 9.741, 17.889], [9.633, 5.885, 19.731], [4.4, 0.489, 17.644], [5.828, 3.07, 18.782], [6.246, 4.476, 17.297], [4.474, 7.056, 19.308], [4.377, 1.71, 19.272], [6.15, 4.176, 23.399], [4.489, 8.398, 17.788], [9.649, 8.443, 19.642], [7.84, 5.894, 17.833], [5.714, 3.428, 15.779], [9.65, 4.175, 23.402], [2.599, 9.629, 17.737], [2.649, 4.176, 23.401], [2.866, 8.962, 15.858], [4.68, 7.614, 15.788], [8.294, 0.459, 14.102], [4.39, 5.669, 17.648], [0.407, 3.832, 15.307], [2.623, 4.272, 15.936], [5.941, 4.547, 13.84], [1.558, 4.891, 13.699], [2.61, 8.337, 19.325], [0.709, 3.382, 17.546], [6.387, 6.012, 15.543], [5.455, 1.018, 14.536], [3.861, 3.605, 13.652], [9.616, 5.375, 15.956], [3.21, 3.543, 11.461], [8.191, 7.064, 15.942], [5.613, 8.413, 11.602], [9.138, 1.407, 11.899], [1.185, 7.651, 14.437]]}, "notes_on_the_results": {"known_limit": "Where our DFT code holds a lanthanide's 4f shell in the core, it uses pslibrary's PAW files with an added f projector. That projector was set by agreement with VASP, so a repeat in VASP isn't wholly independent. "}, "run_times": ["melt and quench of 2 cells with the learned potential PET-MAD, 64 runs (163 atoms): 2,041 to 4,757 s each on 4 vCPUs (AMD EPYC, Intel Xeon).", "r²SCAN relaxation in our DFT code, 128 runs (163 atoms): 119 to 1,450 s each on 16 vCPUs (AMD EPYC, Intel Xeon).", "HSE06 single point in our DFT code, 4 runs (163 atoms): 458 to 1,595 s each on 16 vCPUs (AMD EPYC, Intel Xeon)."]}